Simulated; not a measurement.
{"formula": "CoPO4", "space_group": "Cmcm", "property": "electric field gradients and quadrupole couplings", "method": {"name": "r²SCAN+U (U = 2.3 eV on Co)", "program": "dft", "known_error": "In our tests on 74 crystals, none a known magnet or with a U, 83 quadrupole couplings lay typically 10% from the measured ones, but small ones can be far off, and in four salts with nearly degenerate d orbitals Fe's Mössbauer splittings were mostly 1.6 to 3 times too large."}, "notes": ["The gradients are for atoms at rest. Vzz is the tensor's principal value of largest size. A coupling is the size of eQVzz/h, for the isotope's tabulated quadrupole moment Q (Stone, IAEA, INDC(NDS)-0833, 2021). A site's number counts its element's sites in the structure's order.", "The gradients are those of the magnetic state, whose order, uneven filling of the orbitals or slight distortion can give a site a gradient or an asymmetry that the structure's symmetry forbids. Where it makes a site's atoms differ, the largest is given. An NQR line leaves out the hyperfine field of that order, which would split it.", "The remaining notes are on the crystal's structure and ground state.", "In our tests on oxides, the gap in r²SCAN with a U missed measured ones by 0.5 eV on average, and was about as often too wide as too narrow.", "r²SCAN+U can choose the wrong magnetic order, or give one to a crystal that really has none."], "caution": "Some of these results are doubtful; see the notes after them.", "structure": {"cell": {"a": 5.252, "b": 7.695, "c": 6.306}, "sites": [["Co", "4a", 0, 0, 0], ["P", "4c", 0, 0.3499, 0.25], ["O", "8f", 0, 0.2383, 0.0495], ["O", "8g", 0.2427, 0.4643, 0.25]], "relaxed_in": "r²SCAN+U (U = 2.3 eV on Co)", "starting_structure": "a calculated one from the Open Quantum Materials Database"}, "values": {"sites": {"Co": {"Vzz_1e21_V_per_m2": 11.2, "asymmetry": 0.19, "Vzz_axis": "at 22° to its shortest bond (to O)", "isotope": "59Co", "quadrupole_coupling_size_MHz": 113, "highest_NQR_line_MHz": 24.2}, "P": {"Vzz_1e21_V_per_m2": 0.4, "asymmetry": 0.36}, "O1": {"Vzz_1e21_V_per_m2": 9.26, "asymmetry": 0.27, "isotope": "17O", "quadrupole_coupling_size_MHz": 5.73, "highest_NQR_line_MHz": 1.7}, "O2": {"Vzz_1e21_V_per_m2": 9.05, "asymmetry": 0.84, "isotope": "17O", "quadrupole_coupling_size_MHz": 5.6, "highest_NQR_line_MHz": 1.52}}}, "ground_state": {"method": "r²SCAN+U", "program": "dft", "energy_above_hull_meV_per_atom": 15, "magnetic_order": "antiferromagnetic", "kind_of_order_is_decided_in_this_method": false}, "notes_on_the_results": {"notes": ["By Löwdin's projections, Co's d orbitals hold 6.83 electrons, and dxy + dx²−y² − (dxz + dyz)/2 − dz² is +0.65, with z along the axis of Vzz. These counts move charge from anions to cations, so they compare only between sites with like neighbours, and to about 0.03 electron. A positive imbalance makes Vzz more positive, but uneven p orbitals, which aren't counted, often outweigh it.", "Where the asymmetry is near 1, Vzz's sign and axis say little.", "The remaining notes are on the crystal's structure and ground state.", "The electrons with a U may settle in several states, and this is the lowest that a search found in this cell."]}, "run_times": {"this_property": ["r²SCAN+U single point with electric field gradients (24 atoms, 144 k-points, spin-polarised): 20 s on 16 vCPUs (AMD EPYC).", "r²SCAN+U single point (24 atoms, 144 k-points, spin-polarised): 25 s on 16 vCPUs (AMD EPYC).", "Together these used 12 vCPU-minutes."]}}